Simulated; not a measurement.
{"formula": "NaLiHSiB3O8", "space_group": "P2_1/c", "property": "the elastic constants, and the bulk, shear and Young's moduli", "method": {"name": "small strains, starting from the crystal as relaxed in rVV10", "program": "VASP 6.6.1", "run_in": "rVV10", "as_run": ["VASP strained the relaxed crystal, in rVV10."], "in_general": "The cell is strained slightly along each independent direction, its atoms are relaxed, and the elastic constants are read from the stresses, in the ground state's own method and magnetic order. The moduli are Hill's means for a dense polycrystal at 0 K. They say how a perfect crystal gives at first, and nothing of when it yields or breaks. Our DFT code, VASP or ABINIT gives the forces and stresses, and our own scripts fit the constants to them. Outside our DFT code they also relax the atoms, and they correct VASP's stress for its cutoff."}, "notes": ["VASP strained the relaxed crystal, in rVV10."], "values": {"bulk_modulus_in_GPa": 60, "shear_modulus_in_GPa": 36, "Young's_modulus_in_GPa": 91}, "structure": {"cell": {"a": 6.769, "b": 13.873, "c": 7.695, "beta": 124.07}, "sites": [["Na", "4e", 0.0341, 0.0082, 0.2444], ["Li", "4e", 0.4577, 0.1978, 0.1313], ["H", "4e", 0.3093, 0.6156, 0.0466], ["Si", "4e", 0.0436, 0.7477, 0.7056], ["B", "4e", 0.2324, 0.1503, 0.6863], ["B", "4e", 0.3186, 0.6493, 0.5807], ["B", "4e", 0.4639, 0.0043, 0.7127], ["O", "4e", 0.0255, 0.1522, 0.7085], ["O", "4e", 0.1226, 0.6569, 0.3572], ["O", "4e", 0.1886, 0.2228, 0.5254], ["O", "4e", 0.2474, 0.0503, 0.6176], ["O", "4e", 0.2779, 0.7164, 0.708], ["O", "4e", 0.3174, 0.5453, 0.6453], ["O", "4e", 0.4527, 0.1713, 0.8866], ["O", "4e", 0.468, 0.5923, 0.16]], "relaxed_in": "rVV10", "starting_structure": "a measured one from the Crystallography Open Database"}, "notes_on_the_results": {"notes": ["Elastic constants in GPa (atoms relaxed under strains of about 1%, x along a and y in the plane of a and b): C₁₁ = 127, C₁₂ = 32.6, C₁₃ = 16.9, C₂₂ = 108, C₂₃ = 44.2, C₃₃ = 129, C₄₄ = 34.2, C₅₅ = 41.5, C₆₆ = 29.8, C₁₅ = 5.4, C₂₅ = 3.4, C₃₅ = 16.7, C₄₆ = 13.0.", "A polycrystal, by Hill's mean: bulk modulus 60.3 GPa, shear modulus 36.3 GPa, Young's modulus 90.8 GPa, Poisson's ratio 0.25."]}, "run_times": {"this_calculation": ["The learned potential PET-OMat, finite-difference Hessian to precondition DFT's relaxation, 9 runs (60 atoms): 21 to 46 s each on 4 vCPUs (AMD EPYC), summing to 4.7 min.", "VASP, rVV10 relaxation in a fixed cell for the elastic constants, 9 runs (60 atoms, 40 k-points): from 12 min (2 steps) to 31 min (5 steps) on 32 vCPUs, summing to 3.6 h.", "Together these used 116 vCPU-hours."]}}